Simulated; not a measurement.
{"title": "AsH₂* → AsH* + H*, at the two atoms of one dimer (Si–AsH₂ and Si–H) on Si₀.₅Ge₀.₅(001)-2×1, strained to the lattice of Si (−2.0%)", "sort": "decomposition of an adsorbed fragment", "process": "epitaxy on Si₀.₅Ge₀.₅ from the vapour, or its doping, pretreatment or contamination", "equation": "AsH₂* → AsH* + H*", "surface": "Si₀.₅Ge₀.₅(001)-2×1, strained to the lattice of Si (−2.0%): rows of dimers, eight to a cell. It is clean but for the reacting site. The site is the two atoms of one dimer (Si and Si), of which the first bears AsH₂ and the second H. In the equation, * marks a group on the surface.", "series": [{"series": "decomposition of an adsorbed fragment, as the reaction changes (crystal: Si₀.₅Ge₀.₅; face: (001)-2×1; cover of the other sites: none; site: the two atoms of one dimer; other atom's group: H; strain: that of growth on Si)", "what_changes": "the reaction", "here": "AsH₂* → AsH* + H*, at the two atoms of one dimer (Si–AsH₂ and Si–H)"}, {"series": "decomposition of an adsorbed fragment, as the crystal changes (reaction: AsH₂* → AsH* + H*; face: (001)-2×1; cover of the other sites: none; other atom's group: H; strain: that of growth on Si; at the two atoms of one dimer (Si–AsH₂ and Si–H))", "what_changes": "the crystal", "here": "Si₀.₅Ge₀.₅"}], "method": {"slab": "The slab has 7 atomic layers, and was built, before its strain, at the weighted mean of the r²SCAN+rVV10 lattice constants of Si and Ge. Its atoms are in one fixed random arrangement, apart from the site's, and other arrangements would give other values. Its lowest two layers are held, as is the underside's ending of H. The top's reconstruction and cover were chosen, and weren't tested against others. For this record DFT relaxed all but the 64 held atoms of the slab's 148 (Ge₅₅Si₅₇AsH₃₅), in a periodic cell of 15.37 by 15.37 Å at 90° (2.36 nm²) that is 25 Å high.", "dft": "Plane-wave PAW DFT in our DFT code, with a cutoff of 510 eV (around which the plane waves fade out), the single k-point (0.25, 0.25), Gaussian smearing of 0.02 eV and a dipole correction. Structures were converged on r²SCAN+rVV10's own forces, to 0.03 eV/Å unless a doubt says otherwise, by our optimiser, in which a learned potential only chooses the next point. Each energy is then a single point with a search for lower electronic states, magnetic ones included. The values in HSE06-D3(BJ), rev-vdW-DF2 and RPBE are such single points on r²SCAN+rVV10's structures, and not those methods' own minima or saddles. RPBE has no dispersion term, so can put a state that dispersion binds, as it does a large adsorbed molecule, far too high.", "search": "Paths were searched with the potential PET-MAD (PET-MAD-S 1.6, learned from r²SCAN without spin), with D3(BJ) added. From 13 choices of reacting atoms it relaxed 97 poses with the bonds half made, tried to climb from 16 of them to saddles, and drove the bonds from 10 other starts, and found 17 paths, repeats included. The choices were of these sorts: the group's H moves to a surface Ge atom that is two bonds from its site, and its As atom bonds to a surface Si atom that is bonded to its site; the group's H moves to a surface Ge atom that is two bonds from its site, and its As atom bonds to a surface Si atom that is two bonds from its site; the group's H moves to a surface Ge atom that is two bonds from its site, and its As atom bonds to a surface Si atom that is three or more bonds from its site; the group's H moves to a surface Si atom that is two bonds from its site, and its As atom bonds to a surface Si atom that is bonded to its site; the group's H moves to a surface Si atom that is two bonds from its site, and its As atom bonds to a surface Ge atom that is two bonds from its site; the group's H moves to a surface Si atom that is two bonds from its site, and its As atom bonds to a surface Si atom that is three or more bonds from its site; the group's H moves to a surface Si atom that is three or more bonds from its site, and its As atom bonds to a surface Si atom that is bonded to its site; the group's H moves to a surface Si atom that is three or more bonds from its site, and its As atom bonds to a surface Ge atom that is two bonds from its site; and 2 more. 5 of the lowest paths were then tried in DFT. The record gives one that runs downhill from the gas if there is one, and otherwise the lowest, preferring those without side reactions. Each saddle has a negative curvature in DFT, and was followed down on both sides. A lower path, or another reaction altogether, may exist.", "zero_point_terms": "They are harmonic, from the vibrations of 12 atoms at and around the reacting bonds, with all the others held. Each is for r²SCAN+rVV10's own states, and needn't suit a method whose value is between others.", "warnings": "The optimiser's points go through the program's interface for dynamics, which can warn of a trajectory's energy whenever the search jumps to an unrelated structure. A real change of electronic state at a given structure shows against its single point, and is then listed as a doubt."}, "known_errors": ["This sort of step missed our check against measurements. Against a barrier that we estimated from the measured lifetime of SiH₃ on Si(001) and an assumed prefactor, with zero-point terms added and the lowest of our mechanisms, r²SCAN+rVV10 was 0.34 eV too low (36% of its size). On the same structures the error was 0.34 eV (37%) in HSE06-D3(BJ), 0.53 eV (56%) in rev-vdW-DF2, 0.40 eV (43%) in RPBE.", "In 94 random steps of this kind, a second search with two to four times the tries found a path more than 0.1 eV lower, or one with no barrier, in 6, where barriers averaged 1.0 eV. Six slower ones hadn't ended, and neither search can find a mechanism that wasn't among its routes.", "On our structures, mostly of non-metals, VASP's single points repeated 133 of r²SCAN+rVV10's barriers to 0.008 eV on average (1% of their mean size), and 159 reaction energies to 0.012 eV (1%). A finer k-mesh moved such values by under 0.01 eV on average (under 1%), and by 0.17 eV at most.", "Energies are electronic ones, extrapolated to no smearing, with no zero-point, thermal or entropy terms and no spin–orbit coupling. They hold for this slab and coverage, and the slab's size wasn't varied for this case."], "doubts": ["Some of these results are doubtful; see the notes after them."], "reacting_bonds": {"site_and_mechanism": "the group's H moves to a surface Si atom that is two bonds from its site, and its As atom bonds to a surface Ge atom that is two bonds from its site", "bonds_to_form": ["H147–Si15", "As146–Ge7"], "bonds_to_break": ["As146–H147"]}, "outcome": "Two saddles were found on the path.", "values": [{"quantity": "barrier", "definition": "The energy of saddle 1 less that of the surface before the step. It's the path's largest rise from a minimum to a later saddle.", "eV": {"r²SCAN+rVV10": 0.56, "HSE06-D3(BJ)": 0.71, "rev-vdW-DF2": 0.65, "RPBE": 0.67}, "agreement": "The slab's 3 methods with dispersion span 0.15 eV, or 27% of r²SCAN+rVV10's value.", "zero_point_term_to_add_eV": {"r²SCAN+rVV10": -0.1}}, {"quantity": "reverse barrier", "definition": "The energy of saddle 1 less that of the path's end. It's the largest such rise on the way back from the path's end. In RPBE, another of the path's saddles or minima gives a larger value, which is the one given.", "eV": {"r²SCAN+rVV10": 0.73, "HSE06-D3(BJ)": 0.71, "rev-vdW-DF2": 0.49, "RPBE": 0.55}, "agreement": "The slab's 3 methods with dispersion span 0.24 eV, or 33% of r²SCAN+rVV10's value.", "zero_point_term_to_add_eV": {"r²SCAN+rVV10": -0.11}}, {"quantity": "reaction energy", "definition": "The energy of the path's end less that of the surface before the step. It's negative where the step releases energy. The product is the minimum in which this path ends, and may not be the lowest.", "eV": {"r²SCAN+rVV10": -0.17, "HSE06-D3(BJ)": 0.01, "rev-vdW-DF2": 0.16, "RPBE": 0.22}, "agreement": "The slab's 3 methods with dispersion disagree on the sign, and span 0.33 eV, or 194% of r²SCAN+rVV10's value. RPBE, without dispersion, has the opposite sign to r²SCAN+rVV10.", "zero_point_term_to_add_eV": {"r²SCAN+rVV10": 0.01}}, {"quantity": "reaction energy to the lowest product found", "definition": "The same equation's energy, to the lowest product of a separate search over sites and conformers, which was built by rule and relaxed by DFT. No path to that product was calculated. This case's series take this value. Its route or site, before it relaxed: the group's As atom bridges to a Si atom of the next dimer along the row, and what it loses takes that dimer's other atom. In it Si15 is bonded to Si27, Si31, Ge16 and As146; Ge16 is bonded to H147, Ge28, Si15 and Ge32; As146 is bonded to H148, Si15 and Si11; H147 is bonded to Ge16.", "eV": {"r²SCAN+rVV10": -0.7, "HSE06-D3(BJ)": -0.63, "rev-vdW-DF2": -0.59, "RPBE": -0.55}, "agreement": "The slab's 3 methods with dispersion agree on the sign, and span 0.11 eV, or 16% of r²SCAN+rVV10's value. RPBE, without dispersion, has the same sign as r²SCAN+rVV10."}], "rate_constants": {"about": "log₁₀ of rates in s⁻¹ over one saddle at one site, by harmonic transition-state theory. Each takes its method's energies, and r²SCAN+rVV10's quantum vibrations of the atoms that the zero-point terms cover, with those under 50 cm⁻¹ raised to that. The spread is that of the methods with dispersion. It isn't the whole error, since tunnelling, other paths, anharmonic motion and the other atoms' entropy are left out. None is given where a barrier is too low for the theory, or from a molecule that the method binds by under 3kT. They haven't been checked against measurements, and aren't rates of growth or etching.", "tables": [{"of": "From the surface before the step over saddle 1.", "rates": [{"celsius": 400, "log10_per_second": {"r²SCAN+rVV10": 9.0, "HSE06-D3(BJ)": 7.8, "rev-vdW-DF2": 8.3, "RPBE": 8.1}, "spread_in_decades": 1.2}, {"celsius": 600, "log10_per_second": {"r²SCAN+rVV10": 9.9, "HSE06-D3(BJ)": 9.0, "rev-vdW-DF2": 9.3, "RPBE": 9.2}, "spread_in_decades": 0.9}, {"celsius": 800, "log10_per_second": {"r²SCAN+rVV10": 10.4, "HSE06-D3(BJ)": 9.7, "rev-vdW-DF2": 10.0, "RPBE": 9.9}, "spread_in_decades": 0.7}, {"celsius": 1000, "log10_per_second": {"r²SCAN+rVV10": 10.8, "HSE06-D3(BJ)": 10.2, "rev-vdW-DF2": 10.4, "RPBE": 10.3}, "spread_in_decades": 0.6}]}, {"of": "Backwards from the path's end over saddle 1. In RPBE another saddle or minimum gives a larger rise, so there the step is probably slower.", "rates": [{"celsius": 400, "log10_per_second": {"r²SCAN+rVV10": 8.7, "HSE06-D3(BJ)": 8.9, "rev-vdW-DF2": 10.5, "RPBE": 10.8}, "spread_in_decades": 1.8}, {"celsius": 600, "log10_per_second": {"r²SCAN+rVV10": 9.9, "HSE06-D3(BJ)": 10.0, "rev-vdW-DF2": 11.2, "RPBE": 11.5}, "spread_in_decades": 1.3}, {"celsius": 800, "log10_per_second": {"r²SCAN+rVV10": 10.6, "HSE06-D3(BJ)": 10.7, "rev-vdW-DF2": 11.7, "RPBE": 11.9}, "spread_in_decades": 1.1}, {"celsius": 1000, "log10_per_second": {"r²SCAN+rVV10": 11.1, "HSE06-D3(BJ)": 11.2, "rev-vdW-DF2": 12.0, "RPBE": 12.2}, "spread_in_decades": 0.9}]}]}, "notes": ["Where two minima follow each other on the path, the saddle between them wasn't located. They can differ in conformation or in bonding.", "Some of this surface's bare mixed dimers have Si up, as a row's tilts were started alternating. ", "HSE06-D3(BJ)'s values are less sure, since the program warned of the surface before the step, saddle 1, intermediate 1, saddle 2 and the path's end (dispersion reference change)."], "states": {"about": "All of these are r²SCAN+rVV10's, unless a key names another method. An atom's number is its place in the cell, and a bonded neighbour is any atom within about 1.3 times the sum of the covalent radii, which at a saddle can be a mere contact. Energies count from the surface before the step, with any arriving gas far away. An imaginary wavenumber is from DFT's curvature along a direction that the optimiser's model gave, so its size is a lower limit. Stiff vibrations are the harmonic ones above 1300 cm⁻¹, of the atoms around the reacting bonds alone. Bader's charges are left out where their basins were doubtful, and on a slab with covalent bonds between like atoms, where their signs can mislead. Löwdin's are on another scale, and are too positive by the electrons that their orbitals miss, as their mean shows. Atoms' moments are Hirshfeld's. A slab's gap and edges are those of the whole thin slab at its k-points, surface states and underside included, so they aren't the material's own. Those points omit Γ, so they can overstate even the slab's gap, and serve only to compare states. The dipole is the whole cell's, and is positive where its positive end is on top.", "in_order": [{"state": "the surface before the step", "is": "a minimum", "energy_eV": 0.0, "lengths_Å": {"H147–Si15": 3.2, "As146–Ge7": 4.31, "As146–H147": 1.52}, "stiff_vibrations_per_cm": [2139, 2152], "bonded_neighbours_Å": {"Ge7": "Si8 2.42, Ge19 2.51, Ge23 2.52", "Si15": "Si31 2.37, Si27 2.39, Ge16 2.38", "As146": "H147 1.52, H148 1.52, Si11 2.38", "H147": "As146 1.52"}, "loewdin_charges_e": {"Ge7": -0.12, "Si15": -0.12, "As146": 0.03, "H147": 0.03, "mean of all atoms": 0.03}, "gap_eV": {"r²SCAN+rVV10": 0.8, "HSE06-D3(BJ)": 1.19}, "band_edges_from_the_vacuum_eV": {"r²SCAN+rVV10": {"highest_filled": -5.2, "lowest_empty": -4.4}, "HSE06-D3(BJ)": {"highest_filled": -5.35, "lowest_empty": -4.17}}, "dipole_e_Å": -0.15}, {"state": "the path's start", "is": "a minimum", "energy_eV": 0.0, "lengths_Å": {"H147–Si15": 3.2, "As146–Ge7": 4.29, "As146–H147": 1.52}}, {"state": "saddle 1", "is": "a saddle", "energy_eV": 0.56, "lengths_Å": {"H147–Si15": 1.77, "As146–Ge7": 5.25, "As146–H147": 1.82}, "angles_deg": {"As146–H147–Si15": 148, "H147–As146–Ge7": 136}, "imaginary_wavenumber_per_cm": 880, "stiff_vibrations_per_cm": [2127], "bonded_neighbours_Å": {"Ge7": "Si8 2.42, Ge23 2.52, Ge19 2.52", "Si15": "H147 1.77, Si27 2.33, Si31 2.36, Ge16 2.42", "As146": "H148 1.53, H147 1.82, Si11 2.39", "H147": "Si15 1.77, As146 1.82"}, "loewdin_charges_e": {"Ge7": -0.11, "Si15": 0.11, "As146": 0.04, "H147": -0.03, "mean of all atoms": 0.03}, "moments_muB": {"cell": 0.0, "Ge16": 0.51, "As146": -0.36, "Si15": -0.23}, "gap_eV": {"r²SCAN+rVV10": 0.72, "HSE06-D3(BJ)": 1.06}, "dipole_e_Å": -0.12}, {"state": "intermediate 1", "is": "a minimum", "energy_eV": -0.05, "lengths_Å": {"H147–Si15": 1.49, "As146–Ge7": 4.47, "As146–H147": 3.73}, "stiff_vibrations_per_cm": [2119, 2166], "bonded_neighbours_Å": {"Ge7": "Si8 2.43, Ge19 2.51, Ge23 2.51", "Si15": "H147 1.49, Si31 2.34, Si27 2.35, Ge16 2.45", "As146": "H148 1.53, Si11 2.35", "H147": "Si15 1.49"}, "loewdin_charges_e": {"Ge7": -0.11, "Si15": 0.18, "As146": 0.01, "H147": -0.04, "mean of all atoms": 0.03}, "moments_muB": {"cell": 0.0, "As146": -0.79, "Ge16": 0.55}, "gap_eV": {"r²SCAN+rVV10": 0.76, "HSE06-D3(BJ)": 1.13}, "dipole_e_Å": -0.16}, {"state": "saddle 2", "is": "a saddle", "energy_eV": 0.16, "lengths_Å": {"H147–Si15": 1.49, "As146–Ge7": 2.76, "As146–H147": 5.36}, "angles_deg": {"As146–H147–Si15": 93, "H147–As146–Ge7": 136}, "imaginary_wavenumber_per_cm": 64, "stiff_vibrations_per_cm": [2120, 2166], "bonded_neighbours_Å": {"Ge7": "Si8 2.43, Ge23 2.45, Ge19 2.57, As146 2.76", "Si15": "H147 1.49, Si31 2.35, Si27 2.35, Ge16 2.45", "As146": "H148 1.53, Si11 2.42, Ge7 2.76", "H147": "Si15 1.49"}, "loewdin_charges_e": {"Ge7": -0.04, "Si15": 0.18, "As146": 0.01, "H147": -0.04, "mean of all atoms": 0.03}, "moments_muB": {"cell": 0.0, "Ge16": 0.54, "Si3": -0.27, "As146": -0.26}, "gap_eV": {"r²SCAN+rVV10": 0.33, "HSE06-D3(BJ)": 0.54}, "dipole_e_Å": -0.11}, {"state": "intermediate 2", "is": "a minimum", "energy_eV": 0.01, "lengths_Å": {"H147–Si15": 1.49, "As146–Ge7": 2.59, "As146–H147": 5.68}}, {"state": "the path's end", "is": "a minimum", "energy_eV": -0.17, "lengths_Å": {"H147–Si15": 1.49, "As146–Ge7": 2.59, "As146–H147": 5.69}, "stiff_vibrations_per_cm": [2110, 2166], "bonded_neighbours_Å": {"Ge7": "Ge23 2.41, Ge19 2.52, Si8 2.43, As146 2.59", "Si15": "H147 1.49, Si31 2.35, Si27 2.36, Ge16 2.44", "As146": "H148 1.53, Si11 2.49, Ge7 2.59", "H147": "Si15 1.49"}, "loewdin_charges_e": {"Ge7": 0.05, "Si15": 0.18, "As146": 0.02, "H147": -0.04, "mean of all atoms": 0.03}, "moments_muB": {"cell": 0.0, "Si8": -0.59, "Ge16": 0.55}, "gap_eV": {"r²SCAN+rVV10": 0.73, "HSE06-D3(BJ)": 1.09}, "dipole_e_Å": -0.09}]}, "structures": {"about": "Positions in Å of the reacting groups and the atoms that hold them, with the vacuum along +z. The slab is periodic in its plane, so two bonded atoms may be printed a cell apart. The minima and saddles are r²SCAN+rVV10's.", "the path's start": "Ge7 8.27 3.83 15.79; Si8 10.52 3.82 14.88; Si11 8.35 7.76 15.30; Si15 8.23 11.52 15.56; Ge16 10.50 11.59 14.86; Ge19 7.77 2.01 14.13; Ge23 7.82 5.71 14.17; Si27 7.85 9.70 14.07; Si31 7.83 13.32 14.06; As146 7.50 7.68 17.52; H147 7.57 9.19 17.66; H148 6.07 7.75 16.99", "saddle 1": "Ge7 8.29 3.82 15.81; Si8 10.53 3.83 14.88; Si11 8.40 7.84 15.30; Si15 8.43 11.40 15.25; Ge16 10.85 11.56 15.26; Ge19 7.78 2.00 14.14; Ge23 7.80 5.73 14.26; Si27 7.88 9.60 13.86; Si31 7.80 13.36 14.10; As146 7.65 8.79 17.37; H147 7.95 10.44 16.66; H148 6.23 8.90 16.82", "saddle 2": "Ge7 8.30 4.09 15.60; Si8 10.61 3.86 14.88; Si11 8.43 7.57 15.30; Si15 8.42 11.53 15.32; Ge16 10.87 11.58 15.30; Ge19 7.71 1.99 14.24; Ge23 7.87 5.77 13.87; Si27 7.81 9.57 14.16; Si31 7.82 13.40 14.03; As146 7.89 6.26 17.26; H147 7.86 11.58 16.70; H148 6.42 6.16 16.85", "the path's end": "Ge7 8.49 4.14 15.38; Si8 10.90 3.86 15.28; Si11 8.44 7.50 15.30; Si15 8.43 11.52 15.32; Ge16 10.88 11.55 15.31; Ge19 7.72 2.01 14.28; Ge23 7.90 5.81 13.74; Si27 7.81 9.55 14.19; Si31 7.83 13.39 14.03; As146 7.79 5.93 17.12; H147 7.87 11.60 16.70; H148 6.36 5.88 16.60"}, "notes_on_the_results": {"doubts": ["In at least one state a bare dimer is flat, with opposed spins, where the clean face's are buckled. ", "The program warned of the lowest product in HSE06-D3(BJ) (dispersion reference change).", "The total spin changes between saddle 2 and intermediate 2. The crossing between the spin states wasn't calculated, and may lie higher or slow the step.", "The total spin changes between intermediate 2 and the path's end. The crossing between the spin states wasn't calculated, and may lie higher or slow the step.", "The program warned of the electronic state or energy of intermediate 2 (changed order)."]}, "run_times": ["relaxations with the learned potential PET-MAD and D3(BJ) (148 atoms): 62 s on 8 vCPUs (AMD EPYC).", "r²SCAN+rVV10 relaxation in our DFT code, with the learned potential PET-MAD choosing the steps, 17 runs (148 to 150 atoms): 83 to 455 s each on 16 vCPUs (AMD EPYC, Intel Xeon).", "r²SCAN+rVV10 single point in our DFT code, with a search for lower electronic states, 26 runs (148 atoms): 128 to 794 s each on 16 vCPUs (AMD EPYC, AMD EPYC 9755, Intel Xeon).", "search for the step's paths with the learned potential PET-MAD and D3(BJ) (148 atoms): 2,185 s on 16 vCPUs (AMD EPYC).", "r²SCAN+rVV10 search for saddles and their ends in our DFT code, with the learned potential PET-MAD choosing the steps, 2 runs (148 atoms): 3,072 to 22,683 s each on 16 vCPUs (AMD EPYC, Intel Xeon).", "rev-vdW-DF2 single point in our DFT code, with a search for lower electronic states, 2 runs (148 atoms): 244 to 432 s each on 16 vCPUs (AMD EPYC, Intel Xeon).", "RPBE single point in our DFT code, with a search for lower electronic states, 2 runs (148 atoms): 83 to 175 s each on 16 vCPUs (AMD EPYC, AMD EPYC 9755).", "HSE06-D3(BJ) single point in our DFT code, with a search for lower electronic states, 2 runs (148 atoms): 33 s each on one H100.", "rev-vdW-DF2 single points on 4 structures in our DFT code, with a search for lower electronic states (148 atoms): 786 s on 16 vCPUs (AMD EPYC).", "RPBE single points on 4 structures in our DFT code, with a search for lower electronic states (148 atoms): 844 s on 16 vCPUs (AMD EPYC).", "HSE06-D3(BJ) single points on 4 structures in our DFT code, with a search for lower electronic states (148 atoms): 125 s on one H100.", "r²SCAN+rVV10 force constants by finite differences in our DFT code, 5 runs (148 atoms): 1,263 to 8,924 s each on 16 vCPUs (AMD EPYC, Intel Xeon).", "search for the lowest product with the learned potential PET-MAD and D3(BJ) (148 atoms): 347 s on 16 vCPUs (Intel Xeon)."]}